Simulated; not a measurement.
{"title": "Pd dissolved in Ti₂N", "series": ["Guests in Ti₂N, between the sites", "Guests in Ti₂N, on the N site", "Guests in Ti₂N, on the Ti site", "Pd in conducting nitrides, between the sites", "Pd in conducting nitrides, on a metal's site", "Pd in conducting nitrides, on a non-metal's site"], "method": "Plane-wave PAW DFT in our DFT code, in a neutral periodic cell of the ideal crystal, of fixed size, at 0 K, with no zero-point energy or spin–orbit coupling. The learned potential PET-MAD-S 1.6 proposed starting structures, and gives none of the values. r²SCAN relaxed them with quicker settings: a 2×2×2 k-mesh, a smearing of 0.2 eV, coarser grids, larger cores for a host's late metals, and plane waves that fade out around 390 eV. r²SCAN's energies are single points at those structures, on a 6×6×6 mesh (interpolated from a coarser one) with that cutoff at 510 eV and a search for lower electronic and magnetic states, and are extrapolated from a smearing of 0.1 eV to none. PBEsol, RPBE and optB86b-vdW gave single points on the coarse mesh, with spin only where r²SCAN has moments and with those structures stretched to each one's own lattice, and take r²SCAN's correction for the mesh.", "definitions": "A solution energy is that of putting one guest atom in the crystal, and is positive where that costs energy. The guest comes from face-centred cubic Pd. A removed host atom goes to a reservoir at either of two limits. Each is where the host meets that pure element (hexagonal close-packed Ti; N₂ gas) or, if that comes first, where the other element's vacancies cost nothing. Each method has its own limits, which are named as in r²SCAN. These are outer bounds, which ignore antisites, the host's other compounds and any that the guest would form. A relaxation volume is by how much the defect would swell the crystal at a fixed shape (which the bulk modulus also assumes), from the cell's pressure. The strain energy is roughly what that swelling would take off the solution energy, and hasn't been taken off. A route's highest saddle includes the making of any vacancy, and so is its activation energy in equilibrium, along its easiest direction. Routes and sites that aren't listed aren't compared, and may be lower.", "known_errors": "These solution energies haven't been checked against measurements. Interstitials' barriers in compounds haven't been checked against measurements. In compounds, activation energies were on average 51% off the measured ones, and 9 of 10 were too high. That misses our mark for the values. In tests, a final mesh 1.6 times as dense moved 9 solution energies by 0.03 eV on average (0.9% of their size, and 0.06 eV at most). Cells of twice the size moved 15 solution energies by 0.05 eV on average (1.4% of their size, and 0.19 eV at most). VASP in our DFT code's place moved 9 solution energies by 0.01 eV on average (0.3% of their size, and 0.03 eV at most).", "host": {"name": "Ti₂N", "structure": "anti-rutile", "space_group": "P4_2/mnm (136)", "r²SCAN lattice constants, Å": [4.935, 4.935, 3.023], "r²SCAN bulk modulus, GPa": 217, "supercell": "96 sites, at least 11.57 Å from their images", "formation energy, eV per atom": {"r²SCAN": -1.47, "PBEsol": -1.47, "RPBE": -1.18, "optB86b-vdW": -1.45}, "r²SCAN chemical potentials, in eV from the pure elements'": {"Ti-rich": {"Ti": 0.0, "N": -4.4}, "N-rich": {"Ti": -2.2, "N": 0.0}}}, "sites": {"on the Ti site": {"solution energy, eV": {"against pure Ti": {"r²SCAN": 2.85, "PBEsol": 2.78, "RPBE": 2.62, "optB86b-vdW": 2.74}, "Ti-rich": {"r²SCAN": 2.85, "PBEsol": 2.78, "RPBE": 2.62, "optB86b-vdW": 2.74}, "N-rich": {"r²SCAN": 0.64, "PBEsol": 0.57, "RPBE": 0.84, "optB86b-vdW": 0.56}}, "agreement": "r²SCAN, PBEsol, RPBE and optB86b-vdW put its value against pure Ti from 2.62 to 2.85 eV, a spread of 8% of r²SCAN's value.", "in r²SCAN": {"guest's nearest atoms' distances, Å": {"N": [2.1, 2.2, 2.2]}, "guest's moment, μB": 0.0, "relaxation volume, Å³": 1.2, "those distances in the perfect crystal, Å": {"N": [2.07, 2.07, 2.07]}, "guest's distance from the site, Å": 0.06, "largest move of a host atom, Å": 0.1, "strain energy of the fixed cell, eV": 0.0, "atoms around the guest (x y z from it, Å)": "N -1.49 -1.48 0.00; N 1.09 1.11 1.56; N 1.09 1.11 -1.56; Ti 2.02 2.03 0.00; Ti -0.44 -2.44 1.49; Ti -0.44 -2.44 -1.49; Ti -2.45 -0.43 -1.49; Ti -2.45 -0.43 1.49; Ti 2.50 -0.40 1.53; Ti 2.50 -0.40 -1.53; Ti -0.41 2.51 1.52; Ti -0.41 2.51 -1.53; Ti 0.05 0.06 3.04; Ti 0.05 0.06 -3.04"}}, "on the N site": {"solution energy, eV": {"against pure N": {"r²SCAN": 7.31, "PBEsol": 7.4, "RPBE": 6.43, "optB86b-vdW": 7.22}, "Ti-rich": {"r²SCAN": 2.9, "PBEsol": 2.98, "RPBE": 2.88, "optB86b-vdW": 2.87}, "N-rich": {"r²SCAN": 7.31, "PBEsol": 7.4, "RPBE": 6.43, "optB86b-vdW": 7.22}}, "agreement": "r²SCAN, PBEsol, RPBE and optB86b-vdW put its value against pure N from 6.43 to 7.40 eV, a spread of 13% of r²SCAN's value.", "in r²SCAN": {"guest's nearest atoms' distances, Å": {"Ti": [2.16, 2.28, 2.28, 2.62]}, "guest's moment, μB": 0.0, "relaxation volume, Å³": 16.2, "those distances in the perfect crystal, Å": {"Ti": [2.07, 2.07, 2.07, 2.07, 2.07, 2.07]}, "guest's distance from the site, Å": 1.34, "largest move of a host atom, Å": 0.67, "strain energy of the fixed cell, eV": 0.15, "atoms around the guest (x y z from it, Å)": "Ti 2.16 -0.10 0.00; Ti -1.26 -0.44 1.85; Ti -1.26 -0.44 -1.85; Ti -1.49 2.16 0.00; Ti 1.05 -2.36 1.55; Ti 1.05 -2.36 -1.55; Ti -1.39 -2.76 0.00; Ti 1.09 2.55 1.49; N -2.49 1.17 1.53; Ti 1.09 2.55 -1.49; N -2.49 1.17 -1.54; N 2.63 1.15 1.53; N 2.63 1.15 -1.53; Ti 1.53 0.12 3.00; Ti 1.53 0.12 -3.00; N 0.06 -1.35 3.09; N 0.06 -1.35 -3.09; Ti -3.45 0.15 0.00"}}, "added, as an interstitial": {"solution energy, eV": {"r²SCAN": 3.76, "PBEsol": 3.72, "RPBE": 3.68, "optB86b-vdW": 3.55}, "agreement": "r²SCAN, PBEsol, RPBE and optB86b-vdW put it from 3.55 to 3.76 eV, a spread of 6% of r²SCAN's value.", "in r²SCAN": {"form": "The guest lies off the sites, 1.93 Å from the nearest.", "guest's nearest atoms' distances, Å": {"Ti": [2.31, 2.31, 2.31, 2.32, 2.84, 2.84, 2.84, 2.85], "N": [2.65, 2.65, 2.65, 2.66]}, "guest's moment, μB": 0.0, "relaxation volume, Å³": 14.6, "atoms around the guest (x y z from it, Å)": "Ti 1.25 1.75 -0.85; Ti 1.75 -1.26 0.84; Ti -1.76 1.26 0.84; Ti -1.26 -1.75 -0.84; N 0.00 2.55 0.74; N 2.54 -0.01 -0.75; N -0.01 -2.55 0.74; N -2.55 0.00 -0.75; Ti 0.97 1.45 2.24; Ti -0.98 -1.45 2.24; Ti 1.45 -0.98 -2.24; Ti -1.45 0.97 -2.24; N 2.49 -0.01 2.27; N -2.50 0.01 2.27; N 0.01 2.49 -2.28; N -0.02 -2.50 -2.28", "strain energy of the fixed cell, eV": 0.12}}}, "compared": {"Ti-rich": {"lowest of these sites": {"r²SCAN": "Ti site", "PBEsol": "Ti site", "RPBE": "Ti site", "optB86b-vdW": "Ti site"}, "each route's highest saddle over the guest on its lowest site, eV": {"as an interstitial": {"r²SCAN": 1.45, "PBEsol": 1.51, "RPBE": 1.59, "optB86b-vdW": 1.34}, "by Ti vacancies": {"r²SCAN": 5.62, "PBEsol": 5.86, "RPBE": 5.1, "optB86b-vdW": 5.61}}, "lowest of these routes": {"r²SCAN": "as an interstitial", "PBEsol": "as an interstitial", "RPBE": "as an interstitial", "optB86b-vdW": "as an interstitial"}}, "N-rich": {"lowest of these sites": {"r²SCAN": "Ti site", "PBEsol": "Ti site", "RPBE": "Ti site", "optB86b-vdW": "Ti site"}, "each route's highest saddle over the guest on its lowest site, eV": {"as an interstitial": {"r²SCAN": 3.65, "PBEsol": 3.72, "RPBE": 3.36, "optB86b-vdW": 3.52}, "by Ti vacancies": {"r²SCAN": 3.41, "PBEsol": 3.65, "RPBE": 3.33, "optB86b-vdW": 3.43}}, "lowest of these routes": {"r²SCAN": "by Ti vacancies", "PBEsol": "by Ti vacancies", "RPBE": "by Ti vacancies", "optB86b-vdW": "by Ti vacancies"}}}, "run_times": ["r²SCAN relaxation of the perfect supercell, in our DFT code (96 atoms): 59 s on 16 vCPUs (AMD EPYC).", "r²SCAN single points at the full cutoff, on the fine mesh with a search for lower electronic states, and on the coarse mesh, in our DFT code (96 atoms): 1,086 s on 16 vCPUs (Intel Xeon).", "single points in PBEsol, RPBE, optB86b-vdW, in our DFT code (96 atoms): 85 s on 8 vCPUs (AMD EPYC).", "relaxations of a reference crystal or molecule in each functional, in our DFT code, 8 runs (1 to 6 atoms): 7 to 43 s each on 8 vCPUs (AMD EPYC, Intel Xeon).", "a search for single sites' forms with the learned potential PET-MAD-S 1.6, which only proposes structures, 2 runs (96 atoms): 58 to 71 s each on 4 vCPUs (AMD EPYC).", "r²SCAN relaxations of one site, in our DFT code, 2 runs (96 atoms): 104 to 264 s each on 8 vCPUs (AMD EPYC, Intel Xeon).", "r²SCAN single points at the full cutoff, on the fine mesh with a search for lower electronic states, and on the coarse mesh, in our DFT code, 6 runs (96 to 97 atoms): 32 to 43 s each on one H100.", "single points in PBEsol, RPBE, optB86b-vdW, in our DFT code, 3 runs (96 to 97 atoms): 11 to 31 s each on one H100.", "a search for forms and paths with the learned potential PET-MAD-S 1.6, which only proposes structures (97 atoms): 1,199 s on 8 vCPUs (Intel Xeon).", "a stretch of the search for the lowest path, which is many r²SCAN relaxations and elastic bands, in our DFT code (97 atoms): 150 s on one H100."]}